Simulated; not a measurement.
{"formula": "SrCaAu10", "space_group": "Pmmm", "property": "Bader charges", "method": {"name": "r²SCAN, with Bader's analysis of the density", "program": "our DFT code", "known_error": "In our tests on over 100 crystals, our DFT code's and VASP's mean charges of an element differed by 0.01 e in the median, and by about 0.3 e at most, in perchlorates, where our DFT code's match a calculation with all the electrons."}, "notes": ["Sites are numbered by element in the order of the structure's list, and are given only where an element's atoms differ by 0.05 e or more.", "A Bader charge is not an oxidation state: in a salt it's usually smaller, and in an alloy it also counts how the atoms share the space.", "Our own script averages the atoms' charges, and gives any maximum of the density on a bond between two like atoms of a non-metal or metalloid to those atoms.", "Electrons between the atoms, as in an electride, count as an atom's unless the density has a maximum there.", "The values leave out spin–orbit coupling."], "structure": {"cell": {"a": 4.64, "b": 5.595, "c": 9.698}, "sites": [["Sr", "1a", 0, 0, 0], ["Ca", "1g", 0, 0.5, 0.5], ["Au", "1d", 0.5, 0, 0.5], ["Au", "1f", 0.5, 0.5, 0], ["Au", "2q", 0, 0, 0.3385], ["Au", "2r", 0, 0.5, 0.1743], ["Au", "4v", 0.5, 0.2498, 0.2506]], "relaxed_in": "r²SCAN", "starting_structure": "a calculated one from the Alexandria database"}, "values": {"mean_charges_e": {"Sr": 1.51, "Ca": 1.53, "Au": -0.3}, "charges_of_unlike_sites_e": {"Au1": -0.26, "Au2": -0.28, "Au3": -0.35, "Au4": -0.36, "Au5": -0.27}, "mean_basin_volumes_Å3": {"Sr": 18.9, "Ca": 14.9, "Au": 21.8}}, "ground_state": {"method": "r²SCAN", "program": "our DFT code", "energy_above_hull_meV_per_atom": 3, "magnetic_order": "none"}, "run_times": {"this_property": ["Our DFT code, r²SCAN single point with Bader charges (12 atoms, 378 k-points): 16 s on 16 vCPUs (AMD EPYC)."]}}